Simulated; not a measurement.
{"reaction": "GeH3(NiPr2) → GeH3 + NiPr2", "what": "Loss of NiPr2 from (diisopropylamino)germane as a radical, in the gas", "ligands": {"NiPr2": "diisopropylamido"}, "about": "Each species is calculated as one uncharged molecule in vacuum, in its lowest form found, whatever its form in a real solid, liquid or vapour. Molecules are chosen to fill series, and some have never been made.", "series": ["Loss of NiPr2 from MH3(NiPr2) as a radical, in the gas", "Loss of X from GeH3X as a radical, in the gas", "Loss of NiPr2 from Ge(NiPr2)Z3 as a radical, in the gas"], "method": {"program": "The DFT code, in Gaussian basis sets, with all electrons and scalar relativity (X2C).", "structures": "Shapes, conformers and spins were searched with the learned potential OrbMol-v2. The lowest few of each spin were then relaxed in PBE0-D3(BJ), which also gave the harmonic vibrations. That used x2c-TZVPPall on C and H, and the energies' basis on other atoms.", "energies": "Single points on those structures, each with a search for lower electronic states, in x2c-TZVPPall (quadruple zeta from K on) with added diffuse functions, and with no counterpoise correction. Open shells are unrestricted, and so is a singlet where that lowers it. Each species has the spin that is lowest in ωB97M-V, which is the main method. ωB97M(2) is a double hybrid.", "CCSD(T)": "On restricted Hartree–Fock orbitals, in x2c-TZVPPall, plus MP2's change on going to x2c-QZVPPall with added diffuse functions. Hf to Hg instead have cc-pwCVTZ-PP and cc-pwCVQZ-PP, with core potentials. The valence is correlated, with any shells just under it, and the rest is frozen. It isn't extrapolated to a complete basis.", "thermal_terms": "An ideal gas at 1 bar, of rigid rotors with PBE0-D3(BJ)'s unscaled harmonic vibrations. The entropy of modes under about 100 cm⁻¹ is damped by Grimme's formula. Only one conformer counts, so entropies and free energies of floppy molecules are rough. All the methods share these terms, and the spin–orbit shift.", "charges_and_bond_orders": "Intrinsic charges and spin populations come from the DFT code's own form of intrinsic atomic orbitals, and bond orders are Wiberg–Mayer indices in similar orbitals.", "spin_orbit_coupling": "Only degenerate radicals' first-order lowering is counted, from their PBE0 orbitals, or for a free atom from the DFT code's built-in PBE atom."}, "check_against_measurements": "This reaction counts as unchecked, as the check had too few cases like it. On 36 measured main-group bond enthalpies (nearly all to H, halogens or alkyls, and none of them to Ga or In), ωB97M-V is off by a mean of 10 kJ/mol (3.1%), and passes the marks that were set beforehand.", "check_of_the_search": "Of 139 random reactions that were searched again, with 2.5 times the effort and other random starts, 0 of 263 species and 2 of 32 saddles came out over 4 kJ/mol lower. The largest fall in a barrier was 41 kJ/mol (13%). The reaction enthalpies moved by a mean of 0.1 kJ/mol (0.04%). That leaves out 1 whose repeat hadn't ended.", "products_less_reactants": {"enthalpy_at_298_K_kJ_per_mol": {"ωB97M-V": 284.0, "PBE0-D3(BJ)": 272.8, "r²SCAN-D4": 255.7, "ωB97M(2)": 293.5, "CCSD(T)": 291.5}, "agreement": "The 5 values agree on its sign. They span 38 kJ/mol, or 13% of ωB97M-V's.", "its_parts_kJ_per_mol": {"ωB97M-V electronic energy": 297.7, "spin–orbit shift": 0.0, "PBE0-D3(BJ) zero-point energy": -17.7, "heating to 298 K": 3.9}, "PBE0-D3(BJ)_entropy_at_298_K_J_per_mol_K": 175, "ωB97M-V_Gibbs_energy_at_1_bar_kJ_per_mol": {"298 K": 232, "500 K": 196, "700 K": 161}, "D3(BJ)_dispersion's_part_of_PBE0's_value_kJ_per_mol": 17.4}, "the_broken_bond_in_PBE0-D3(BJ)": {"ligand": "NiPr2", "distances_Å": {"Ge–N": 1.83}, "bond_order": 0.9, "relaxed_force_constant_N_per_m": 332, "ligand's_intrinsic_charge_e": -0.29, "ligand's_Bader_charge_e": -0.52, "electronic_energy_to_part_the_unrelaxed_fragments_kJ_per_mol": 306, "their_relaxation_afterwards_kJ_per_mol": {"the rest": -1, "the ligand": -20}}, "ceilings_on_the_rate": {"method": "A rough ceiling, as no path was searched: the equilibrium constant, times the rate at which the two products would rejoin if every collision of hard spheres 5 Å across did so, and at most kT/h. A barrier to rejoining, a change of spin or the need to line up makes the real rate lower, perhaps by powers of ten. It's the forward rate alone, in the high-pressure limit, so a small molecule at a reactor's pressure can be far slower, and a surface far faster. The rates aren't checked against measurements, and an error of 10 kJ/mol changes one 8-fold at 300 °C. The methods share their entropies, whose error can be tenfold too, and isn't in the spread.", "200 °C": {"log10_of_the_rate_per_s": {"ωB97M-V": -12.4, "PBE0-D3(BJ)": -11.2, "r²SCAN-D4": -9.3, "ωB97M(2)": -13.4, "CCSD(T)": -13.2}, "spread_across_methods_in_powers_of_ten": 4.2, "in_ωB97M-V": {"set_by": "the products' parting", "ΔH_kJ_per_mol": 283, "log10_of_the_prefactor_of_exp(−ΔH/RT)_per_s": 18.9}}, "300 °C": {"log10_of_the_rate_per_s": {"ωB97M-V": -7.0, "PBE0-D3(BJ)": -5.9, "r²SCAN-D4": -4.4, "ωB97M(2)": -7.8, "CCSD(T)": -7.7}, "spread_across_methods_in_powers_of_ten": 3.4, "in_ωB97M-V": {"set_by": "the products' parting", "ΔH_kJ_per_mol": 282, "log10_of_the_prefactor_of_exp(−ΔH/RT)_per_s": 18.8}}, "400 °C": {"log10_of_the_rate_per_s": {"ωB97M-V": -3.2, "PBE0-D3(BJ)": -2.3, "r²SCAN-D4": -1.0, "ωB97M(2)": -3.9, "CCSD(T)": -3.7}, "spread_across_methods_in_powers_of_ten": 2.9, "in_ωB97M-V": {"set_by": "the products' parting", "ΔH_kJ_per_mol": 281, "log10_of_the_prefactor_of_exp(−ΔH/RT)_per_s": 18.7}}}, "species": [{"species": "GeH3(NiPr2)", "name": "(diisopropylamino)germane", "formula": "C6H17GeN", "spin": "singlet", "starts_relaxed": {"by the learned potential": 32, "by DFT, until clearly higher": 3}, "in_PBE0-D3(BJ)": {"bonds_to_the_centre": [{"ligand": "H", "count": 2, "distances_Å": {"Ge–H": 1.527}, "bond_order": 0.95, "relaxed_force_constant_N_per_m": 268, "ligand's_intrinsic_charge_e": -0.09}, {"ligand": "H", "count": 1, "distances_Å": {"Ge–H": 1.541}, "bond_order": 0.91, "relaxed_force_constant_N_per_m": 250, "ligand's_intrinsic_charge_e": -0.13}, {"ligand": "NiPr2", "count": 1, "distances_Å": {"Ge–N": 1.83}, "bond_order": 0.9, "relaxed_force_constant_N_per_m": 332, "ligand's_intrinsic_charge_e": -0.29}], "angles_degrees": {"H–Ge–H": [108, 109, 111], "H–Ge–N": [106, 109, 114]}, "centre's_charge_e": {"intrinsic": 0.6, "Bader": 1.6}, "dipole_moment_D": 0.75, "highest_filled_level_eV": -5.97, "orbital_gap_eV": 5.73, "zero_point_energy_kJ_per_mol": 572.9, "entropy_at_298_K_J_per_mol_K": 444, "strongest_harmonic_infrared_bands_[cm⁻¹,km/mol]": [[844, 158], [1232, 128], [2076, 159], [2156, 123], [3120, 139]], "atoms_Å": "Ge 0.000 0.000 0.000; H -0.128 -1.521 0.061; H -0.209 0.445 -1.461; H 1.388 0.452 0.453; C -1.226 2.440 2.974; C -0.985 2.158 1.496; C -1.793 3.107 0.614; N -1.181 0.747 1.181; C -2.533 0.213 1.308; C -2.547 -1.026 2.194; C -3.207 -0.067 -0.031; H -0.606 1.789 3.591; H -2.271 2.275 3.250; H -0.987 3.479 3.211; H 0.075 2.364 1.307; H -2.866 2.974 0.770; H -1.555 4.148 0.844; H -1.580 2.934 -0.443; H -3.128 0.980 1.813; H -2.122 -0.799 3.172; H -1.952 -1.826 1.747; H -3.564 -1.401 2.331; H -4.239 -0.394 0.113; H -2.688 -0.864 -0.571; H -3.213 0.821 -0.664"}}, {"species": "GeH3", "name": "germanium trihydride", "formula": "H3Ge", "spin": "doublet", "⟨S²⟩_in_ωB97M-V": 0.751, "starts_relaxed": {"by the learned potential": 16, "by DFT, until clearly higher": 3}, "in_PBE0-D3(BJ)": {"bonds_to_the_centre": [{"ligand": "H", "count": 3, "distances_Å": {"Ge–H": 1.531}, "bond_order": 0.98, "relaxed_force_constant_N_per_m": 261, "ligand's_intrinsic_charge_e": -0.07}], "angles_degrees": {"H–Ge–H": [111]}, "centre's_charge_e": {"intrinsic": 0.21, "Bader": 0.98}, "centre's_intrinsic_spin_population": 0.97, "dipole_moment_D": 0.02, "highest_filled_level_eV": -6.28, "orbital_gap_eV": 3.5, "zero_point_energy_kJ_per_mol": 52.6, "entropy_at_298_K_J_per_mol_K": 230, "strongest_harmonic_infrared_bands_[cm⁻¹,km/mol]": [[697, 41], [858, 100], [2096, 14], [2142, 283]], "atoms_Å": "Ge 0.000 0.000 0.000; H -1.111 -0.764 -0.724; H 1.319 -0.076 -0.774; H -0.406 1.453 0.260"}}, {"species": "NiPr2", "name": "diisopropylaminyl radical", "formula": "C6H14N", "smiles": "CC(C)[N]C(C)C", "spin": "doublet", "⟨S²⟩_in_ωB97M-V": 0.754}], "run_times": ["search over shapes, conformers and spins, with the learned potential OrbMol-v2, 3 runs (4 to 25 atoms): 13 to 197 s each on 4 vCPUs (AMD EPYC, Intel Xeon).", "PBE0-D3(BJ) relaxations and vibrations, in the DFT code, 2 runs (21 to 25 atoms): 71 to 376 s each on 8 vCPUs (AMD EPYC).", "single points in four functionals, with PBE0's charges and bond orders, in the DFT code, 2 runs (21 to 25 atoms): 65 to 185 s each on 8 vCPUs (AMD EPYC).", "PBE0-D3(BJ) relaxations and vibrations, in the DFT code (4 atoms): 29 s on 4 vCPUs (AMD EPYC).", "single points in four functionals, with PBE0's charges and bond orders, in the DFT code (4 atoms): 13 s on 4 vCPUs (AMD EPYC).", "CCSD(T) in a triple-zeta basis, and MP2 in a quadruple-zeta one, in the DFT code, 2 runs (21 to 25 atoms): 498 to 586 s each on 32 vCPUs (AMD EPYC).", "CCSD(T) in a triple-zeta basis, and MP2 in a quadruple-zeta one, in the DFT code (4 atoms): 5 s on 4 vCPUs (AMD EPYC).", "CCSD(T) in a triple-zeta basis, and MP2 in a quadruple-zeta one, in the DFT code, in which at least one calculation stopped for want of memory (21 atoms): 104 s on 16 vCPUs (AMD EPYC).", "PBE0-D3(BJ) single points of the two unrelaxed fragments, in the DFT code (21 atoms): 12 s on 8 vCPUs (AMD EPYC)."]}